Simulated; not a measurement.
{"film": "porous organosilicate glass (SiCOH) with two methyl groups to three Si", "guest": "Ba", "charge": "+2", "method": "Plane-wave PAW DFT in our DFT code, at Γ, in fixed periodic cells with one added atom of the guest. Many starts were proposed by a learned potential, and r²SCAN found every structure here, with a cutoff of 330 eV, coarse grids and a held total spin. Energies are single points at those structures, with a free spin and the program's search for lower electronic states, in r²SCAN, r²SCAN+rVV10 and PBEsol at 570 eV, and in HSE06 and DD-PBE0 at 510 eV. (The cutoffs are smooth, and the program's warnings quote their upper ends, 10% higher.) Another method may prefer another site, spin or path than r²SCAN's. DD-PBE0 is PBE0 with 1/ε∞ of exact exchange, here 0.54. A full shell with a wide gap was tested for a magnetic state only in r²SCAN. There is no spin–orbit coupling, and no thermal or zero-point term. A cell's highest filled and lowest empty Kohn–Sham levels are given where they lie at the guest, shifted for its images, which can put them outside the gap.", "cells": "The film is modelled by 5 periodic cells, with no surface, which were chosen from 12 for a low energy and a wide gap. Each was built from chosen groups, with no dangling bond, by Wooten, Winer and Weaire's bond switching on our own rough springs, at a chosen 1.12 g/cm³ and around a pore about 1 nm wide, so its chemistry is assumed, and a deposited film has more defects. The learned potential PET-MAD-S 1.6 then relaxed each, with or without a brief anneal, and kept whichever of 50 or more local disturbances lowered it, and r²SCAN+rVV10 relaxed it to zero stress. This record uses 3 of them.", "check_against_measurements": "This film and charge haven't been checked. In the method's main check, which it missed, singly charged ions' barriers in SiO₂ and As₂Se₃ were about a quarter too low. Six looser comparisons were from 56% too low to 31% too high, and four disputed or doubtful measurements were missed by factors of 2 to 9.", "known_errors": "Cells' barriers scatter by a median 21% of their mean. A missed chain leaves a barrier too high, and a missed site too low. Searched twice as hard from another seed, 11 barriers under 2.8 eV moved by a mean of 7% (37% at worst). Higher ones are usually too high: 11 moved by a mean of 12% (39% at worst), mostly downwards. The RPA, at r²SCAN's structures, differed from 113 full shells' barriers by a mean of 4%, and VASP's r²SCAN from 14 barriers by 1%. In cells four times as large, 9 barriers at charge +1 moved by a mean of 1.4%, and 3 other saddles weren't found again. Real films have rarer and deeper traps, and other defects, than a few small cells do.", "film_alone": {"atoms_in_a_cell": {"Si": 27, "C": 18, "O": 45, "H": 54}, "density_g_per_cm3": 1.29, "r²SCAN_permittivity_at_Γ_as_a_median_of_three_cells": {"static": 2.59, "optical": 1.85}, "gap_at_Γ_eV": {"r²SCAN": 6.39, "r²SCAN+rVV10": 6.26, "PBEsol": 5.65, "HSE06": 7.02, "DD-PBE0": 10.24}}, "definitions": "A cell's barrier is the highest top on the lowest chain of hops found that takes the guest from its lowest site to a site at least 10 Å away, and counts from the lowest site. The search, in r²SCAN, pulled the guest from the low sites in many directions, ran elastic bands between some of them, converged the saddles that mattered, and relaxed to both sides of each. The other methods were run only at the first site and r²SCAN's one or two highest tops, so they can miss their own highest. It's that atom's own barrier, with no field and no other defect. The charge is the whole cell's, and the barrier has no correction for its images. The film's strain energy is that of its atoms as they stand, with the guest taken away, over the untouched film. Its lasting change compares the last site with the first, each emptied and relaxed. Two of the film's atoms count as bonded up to 0.33 Å over their covalent radii's sum, unless both are Si, Ge, B or P and they share two or more N, O or C neighbours. A bond is listed as broken or made only if their distance also changes by over 0.5 Å, and a metal's contacts with metals, Si or Ge aren't listed.", "this_charge's_mean_energy_over_the_stablest_at_mid-gap_eV": {"r²SCAN": 0.0, "HSE06": 0.0}, "mean_barrier_eV": {"r²SCAN": 1.44, "r²SCAN+rVV10": 1.53, "PBEsol": 1.47, "HSE06": 1.34, "DD-PBE0": 1.38}, "methods_spread_percent_of_r²SCAN's": 13, "methods_agree_on_the_cells'_order": true, "rates": {"about": "log₁₀ of the rate a second of such a move, from each method's mean barrier, with an assumed prefactor of 10¹³ a second, no field, and the film and the charge unchanged. An error of 0.2 eV is 1.5 powers of ten at 400 °C.", "100 °C": {"r²SCAN": -6.4, "r²SCAN+rVV10": -7.7, "PBEsol": -6.9, "HSE06": -5.1, "DD-PBE0": -5.6, "r²SCAN's_slowest_and_fastest_cells": [-12.2, -3.3]}, "400 °C": {"r²SCAN": 2.2, "r²SCAN+rVV10": 1.5, "PBEsol": 2.0, "HSE06": 3.0, "DD-PBE0": 2.7, "r²SCAN's_slowest_and_fastest_cells": [-1.0, 3.9]}}, "by_cell": {"cell 1": {"search": "148 pulls and 6 bands met 115 sites and 14 converged saddles, in 10,217 force calls, of which the last 4,272 gained little or nothing.", "barrier_eV": {"r²SCAN": 1.87, "r²SCAN+rVV10": 1.97, "PBEsol": 1.87, "HSE06": 1.75, "DD-PBE0": 1.8}, "r²SCAN": {"lowest_site": {"film's_bonds_changed": "none", "neighbours_Å": "O 2.82, O 2.82, O 2.83, O 2.87, O 2.89, H 2.90, O 3.02, O 3.19, O 3.24", "guest's_Bader_charge_e": 1.72, "cell's_moment_μB": 0, "film's_strain_energy_eV": 1.39, "atoms_within_3.6_Å_of_the_guest_xyz": "O 1.60 0.04 2.32; O -1.55 -1.85 -1.45; O -2.60 0.55 0.96; O 0.60 -2.77 -0.41; O -0.82 0.55 2.72; H -0.94 2.38 -1.38; O 1.69 0.33 -2.48; H -1.16 1.11 -2.63; C -0.61 2.02 -2.36; O -0.78 -2.56 1.73; O 3.08 -0.89 0.44; Si 1.24 1.91 -2.56; Si 0.58 -3.25 1.17; Si 2.65 -1.17 1.98; O 1.93 2.64 -1.29; Si -0.50 -3.12 -1.61; Si -2.43 0.27 2.59"}, "highest_top": {"distance_from_the_lowest_site_Å": 9.3, "film's_bonds_changed_since_then": "none", "neighbours_Å": "O 2.62, O 2.65, O 2.78, H 2.86, H 3.02", "guest's_Bader_charge_e": 1.73, "cell's_moment_μB": 0, "lowest_empty_level": {"over_the_film's_valence_edge_eV": 2.86, "share_on_the_guest": 0.47}, "film's_strain_energy_eV": 1.2, "atoms_within_3.6_Å_of_the_guest_xyz": "O -0.04 -2.33 -1.20; O -2.55 0.73 0.11; O -2.01 -0.91 -1.69; H -0.03 2.84 0.30; H 2.10 -1.85 1.14; H -0.86 2.73 -1.30; H -0.25 1.17 -2.94; C -0.97 3.01 -0.25; H -0.90 -0.05 3.08; H 0.65 -2.78 1.67; C 1.55 -2.80 1.05; Si -3.26 -0.56 -0.64; Si -2.48 2.32 0.59; Si -1.30 -2.27 -2.28; H -2.51 -2.17 1.10; H 0.70 -0.85 3.37; Si 1.22 -3.31 -0.70"}, "hops": [{"top_eV": 1.23, "neighbours_at_the_top_Å": "O 2.60, O 2.65, O 2.79, O 2.86, H 3.01", "next_site_eV": 1.0, "neighbours_there_Å": "O 2.65, O 2.72, O 2.90, H 2.93, O 2.95, O 2.99", "guest_moves_Å": 4.2, "film's_largest_move_Å": 2.5, "lesser_sites_passed": 2}, {"top_eV": 1.39, "top_is": "the highest point of a pull or a band, as no saddle converged", "neighbours_at_the_top_Å": "O 2.61, O 2.66, H 2.74, O 2.75, H 2.87, H 2.88, O 2.89, O 3.04", "next_site_eV": 1.01, "neighbours_there_Å": "O 2.70, O 2.81, H 2.83, H 2.89, O 2.91, O 2.93, H 2.98, H 3.04, O 3.15", "guest_moves_Å": 3.8, "film's_largest_move_Å": 2.7}, {"top_eV": 1.19, "top_is": "the highest point of a pull or a band, as no saddle converged", "neighbours_at_the_top_Å": "O 2.66, O 2.71, O 2.73, O 2.73, H 2.82, H 2.85, H 2.88", "next_site_eV": 0.88, "neighbours_there_Å": "O 2.73, O 2.77, O 2.86, O 2.96, O 2.97, H 2.99, O 3.02", "guest_moves_Å": 2.9, "film's_largest_move_Å": 2.9}, {"top_eV": 1.87, "neighbours_at_the_top_Å": "O 2.62, O 2.65, O 2.78, H 2.86, H 3.02", "next_site_eV": 1.51, "neighbours_there_Å": "O 2.66, H 2.70, H 2.78, O 2.88, O 2.99, O 3.03, H 3.05, O 3.08, O 3.34", "guest_moves_Å": 6.7, "film's_largest_move_Å": 2.6, "lesser_sites_passed": 2}], "film's_bonds_changed_at_the_end": "none", "lasting_change_in_the_film_eV": -0.13}}, "cell 2": {"search": "153 pulls and 2 bands met 74 sites and 8 converged saddles, in 7,403 force calls, of which the last 4,031 gained little or nothing.", "barrier_eV": {"r²SCAN": 1.25, "r²SCAN+rVV10": 1.36, "PBEsol": 1.27, "HSE06": 1.12, "DD-PBE0": 1.26}, "r²SCAN": {"lowest_site": {"film's_bonds_changed": "none", "neighbours_Å": "O 2.67, O 2.78, O 2.81, O 2.89, H 2.91, O 2.98, O 3.01, O 3.12", "guest's_Bader_charge_e": 1.71, "cell's_moment_μB": 0, "lowest_empty_level": {"over_the_film's_valence_edge_eV": 3.63, "share_on_the_guest": 0.4}, "film's_strain_energy_eV": 1.41, "atoms_within_3.6_Å_of_the_guest_xyz": "O -2.24 -1.00 -1.07; O 2.06 -0.81 -1.69; O 2.63 0.96 0.00; O -0.20 -1.73 -2.30; H -2.25 0.95 1.59; O 1.01 2.53 -1.19; O -1.52 2.19 -1.41; O 1.18 2.52 1.41; H 1.50 -2.38 1.37; H -0.15 -3.01 1.03; H -2.44 -0.81 1.92; C -2.89 0.07 1.46; Si 2.07 2.50 0.06; Si -3.49 -0.25 -0.27; Si -1.83 -1.67 -2.54; C 0.70 -3.04 1.71; Si 3.37 0.08 -1.18"}, "highest_top": {"distance_from_the_lowest_site_Å": 6.0, "film's_bonds_changed_since_then": "none", "neighbours_Å": "O 2.63, O 2.81, O 2.87, O 3.05", "guest's_Bader_charge_e": 1.78, "cell's_moment_μB": 0, "lowest_empty_level": {"over_the_film's_valence_edge_eV": 2.88, "share_on_the_guest": 0.64}, "film's_strain_energy_eV": 1.45, "atoms_within_3.6_Å_of_the_guest_xyz": "O -1.40 -0.71 -2.11; O 0.68 -2.08 -1.77; O 1.49 -2.36 0.68; O -1.46 -2.64 -0.46; Si -0.93 -2.28 -1.96; Si 1.99 -2.56 -0.88; O -3.11 0.98 -1.27; O 3.07 -1.43 -1.09"}, "hops": [{"top_eV": 0.5, "top_is": "the highest point of a pull or a band, as no saddle converged", "neighbours_at_the_top_Å": "O 2.68, O 2.80, H 2.88, H 2.92, O 3.22, O 3.28, O 3.37", "next_site_eV": 0.06, "neighbours_there_Å": "O 2.69, O 2.77, O 2.80, O 2.88, H 3.01, O 3.19, O 3.33", "guest_moves_Å": 2.1, "film's_largest_move_Å": 2.2}, {"top_eV": 1.0, "top_is": "the highest point of a pull or a band, as no saddle converged", "neighbours_at_the_top_Å": "O 2.55, O 2.67, H 2.74, H 2.94, H 2.99, H 2.99", "next_site_eV": 0.0, "neighbours_there_Å": "O 2.67, O 2.78, O 2.81, O 2.89, H 2.91, O 2.99, O 3.02, O 3.10", "guest_moves_Å": 2.1, "film's_largest_move_Å": 3.0}, {"top_eV": 0.44, "top_is": "the highest point of a pull or a band, as no saddle converged", "neighbours_at_the_top_Å": "O 2.73, O 2.78, O 2.80, O 2.87, H 2.97, H 2.98, H 2.98, O 3.00, O 3.03", "next_site_eV": 0.06, "neighbours_there_Å": "O 2.68, O 2.78, O 2.80, O 2.89, H 3.04, O 3.17, O 3.33", "guest_moves_Å": 2.1, "film's_largest_move_Å": 2.2, "lesser_sites_passed": 1}, {"top_eV": 1.25, "neighbours_at_the_top_Å": "O 2.63, O 2.81, O 2.87, O 3.05", "next_site_eV": 0.65, "neighbours_there_Å": "O 2.69, O 2.72, O 2.74, O 2.75", "guest_moves_Å": 6.4, "film's_largest_move_Å": 2.2, "lesser_sites_passed": 2}, {"top_eV": 0.97, "neighbours_at_the_top_Å": "O 2.63, O 2.67, O 2.79", "next_site_eV": 0.19, "neighbours_there_Å": "O 2.67, O 2.72, O 2.74, O 2.90, O 3.00, O 3.11, O 3.35", "guest_moves_Å": 3.9, "film's_largest_move_Å": 1.9, "lesser_sites_passed": 2}, {"top_eV": 0.79, "neighbours_at_the_top_Å": "O 2.62, O 2.71, H 2.93, O 2.97, O 3.11, O 3.11", "next_site_eV": 0.3, "neighbours_there_Å": "O 2.70, O 2.79, O 2.80, O 2.91, O 2.91, H 2.95, O 3.09", "guest_moves_Å": 4.0, "film's_largest_move_Å": 1.7}], "film's_bonds_changed_at_the_end": "none", "lasting_change_in_the_film_eV": 0.06}}, "cell 3": {"search": "122 pulls and 3 bands met 59 sites and 8 converged saddles, in 5,421 force calls, of which the last 3,759 gained little or nothing.", "barrier_eV": {"r²SCAN": 1.21, "r²SCAN+rVV10": 1.25, "PBEsol": 1.28, "HSE06": 1.16, "DD-PBE0": 1.09}, "r²SCAN": {"lowest_site": {"film's_bonds_changed": "none", "neighbours_Å": "O 2.73, O 2.85, O 2.90, H 2.93, H 2.95, O 2.97, H 2.99, O 3.00, O 3.08", "guest's_Bader_charge_e": 1.74, "cell's_moment_μB": 0, "lowest_empty_level": {"over_the_film's_valence_edge_eV": 3.39, "share_on_the_guest": 0.4}, "film's_strain_energy_eV": 1.42, "atoms_within_3.6_Å_of_the_guest_xyz": "O -2.50 0.95 0.54; O 2.13 1.90 0.04; O 1.33 -1.84 1.81; H 2.76 -0.53 -0.82; H 0.67 1.01 2.69; O 0.81 1.94 -2.11; H 1.80 -1.98 -1.33; O -1.99 -1.10 1.96; O -2.39 0.27 -1.93; C 2.65 -1.62 -0.75; C 1.10 2.02 2.63; Si -3.07 1.42 -0.95; Si -2.89 0.26 1.99; H 0.33 2.71 2.27"}, "highest_top": {"distance_from_the_lowest_site_Å": 7.0, "film's_bonds_changed_since_then": "none", "neighbours_Å": "O 2.57, O 2.77, H 2.78, H 2.85, H 2.87", "guest's_Bader_charge_e": 1.75, "cell's_moment_μB": 0, "lowest_empty_level": {"over_the_film's_valence_edge_eV": 2.51, "share_on_the_guest": 0.55}, "film's_strain_energy_eV": 1.01, "atoms_within_3.6_Å_of_the_guest_xyz": "O 2.53 0.44 0.21; O 1.97 -1.55 -1.17; H -0.80 1.92 1.84; H -0.97 -0.82 -2.55; H -2.33 1.29 1.06; C -1.82 1.56 1.99; C -0.34 -1.69 -2.76; H -1.81 0.71 2.68; H 1.09 3.15 0.14; H -0.63 -2.52 -2.11; O 1.90 1.29 2.54; Si 3.29 -0.94 -0.37; Si 1.50 -1.41 -2.77; Si 2.81 1.71 1.25; H -2.81 -1.70 -1.34"}, "hops": [{"top_eV": 0.43, "neighbours_at_the_top_Å": "O 2.64, O 2.73, O 2.82, O 2.83, H 2.88, H 2.99", "next_site_eV": 0.23, "neighbours_there_Å": "O 2.65, O 2.75, O 2.75, O 2.77, H 2.91, O 3.24", "guest_moves_Å": 2.2, "film's_largest_move_Å": 2.1, "lesser_sites_passed": 1}, {"top_eV": 1.21, "neighbours_at_the_top_Å": "O 2.57, O 2.77, H 2.78, H 2.85, H 2.87", "next_site_eV": 0.62, "neighbours_there_Å": "O 2.81, O 2.86, H 2.92, H 2.93, O 2.95, H 2.98, O 3.20", "guest_moves_Å": 8.0, "film's_largest_move_Å": 3.3, "lesser_sites_passed": 1}, {"top_eV": 1.01, "top_is": "the highest point of a pull or a band, as no saddle converged", "neighbours_at_the_top_Å": "O 2.61, H 2.87, H 2.88, H 2.94, O 3.31", "next_site_eV": 0.5, "neighbours_there_Å": "O 2.69, O 2.71, O 2.84, O 2.84, H 2.86, H 2.98", "guest_moves_Å": 2.7, "film's_largest_move_Å": 2.0}], "film's_bonds_changed_at_the_end": "none", "lasting_change_in_the_film_eV": 0.0}}}, "run_times": ["further relaxations at one charge, in r²SCAN at the searches' cutoff, in our DFT code, 3 runs (145 atoms): 776 to 2,961 s each on 8 vCPUs (AMD EPYC, Intel Xeon).", "a stretch of the search for hops, in r²SCAN at the searches' cutoff, in our DFT code, 6 runs (145 atoms): 3,038 to 7,862 s each on 16 vCPUs (AMD EPYC, AMD EPYC 9755, Intel Xeon).", "single points in r²SCAN, with the search for lower states, in our DFT code, 10 runs (144 to 145 atoms): 80 to 779 s each on 8 vCPUs (AMD EPYC, AMD EPYC 9755, Intel Xeon).", "single points in r²SCAN, then r²SCAN+rVV10, then PBEsol, with the search for lower states, in our DFT code, 6 runs (145 atoms): 74 to 485 s each on 8 vCPUs (AMD EPYC, AMD EPYC 9755, Intel Xeon).", "single points in HSE06, then DD-PBE0, with the search for lower states, in our DFT code, 6 runs (145 atoms): 16 to 23 s each on one H100.", "relaxations of the film with the guest taken out, in r²SCAN at the searches' cutoff, in our DFT code, 3 runs (144 atoms): 410 to 579 s each on 4 vCPUs (AMD EPYC, AMD EPYC 9755)."]}